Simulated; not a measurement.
{"material": "amorphous Si₀.₈Ti₀.₂O₂ on monolayer MoSe₂", "family": "amorphous insulators on monolayer channels", "design": {"channel": "MoSe2", "host": "Si", "guest": "Ti", "share": 0.2, "nitrogen": 0}, "what": "one periodic stack of amorphous Si₀.₈Ti₀.₂O₂ and monolayer MoSe₂, with two interfaces", "formula": "Mo12Ti9H8O94Se24Si36", "method": "A stack is periodic, with one perfect trigonal prismatic sheet of 12 formula units between the two faces of a film of the insulator. The film was melted and quenched alone by the learned potential PET-MAD, with every mass set to 25 u, and four hydrogens on each face, which extra anions balance (two H₂O in an oxide). Restraints kept it within 21 Å, the anions apart, and each hydrogen on an anion near its face. That potential, with D3's dispersion, laid the sheet on the film and set the stack's height. Then r²SCAN+rVV10 relaxed its atoms for up to about eight steps at Γ, and r²SCAN at one other k-point lined up the sheet and the film's middle by the potentials at their atoms. The insulator's edges are medians over 6 cells of the glass alone, which PET-MAD quenched and r²SCAN relaxed. They are from PBE0 with 1/ε∞ of exact exchange, in one snapshot of PET-MAD's zero-point and 300 K vibrations. The sheet is cut from the 2H crystal, as r²SCAN+rVV10 relaxes that. Its edges are the free sheet's in HSE06, each moved as spin–orbit coupling moves r²SCAN's. The code is our DFT code, but for the crystal, the spin–orbit shifts and the glass's ε∞, which are VASP's. VASP is version 6.6.1, in our patched build r9 for the channel, and its unpatched build for the permittivity. Stacks and cells of the glass are tested by their structures, with limits of our own, and those that fail are left out of the means. A stack fails if its film flew apart in the melt, if its film is polarised, if it holds a molecule of N₂, or if it partly crystallised. A cell of the glass fails for either of the last two reasons, and also counts as partly crystallised if neighbouring cations' bond-order vectors q₆ overlap by over 0.5 on average. One with a bond between two anions is also run in r²SCAN on 2×2×2 k-points, and fails unless it has a gap of at least 0.5 eV there. Any that fail several tests are counted under only one. The method's own check against measurements was made without these tests. A film counts as polarised if its ions' formal charges, such as −2 for O, add up to a dipole of over 15 e Å, or if its potential varies by over 1 eV with depth. That potential is r²SCAN's at the atoms, less the bulk glass's, averaged over each of six layers 3 Å deep, and without the part that the two surfaces share in the median of this design's films.", "check_against_measurements": {"summary": "This method failed its check, against 20 barriers for holes by photoemission on MoS₂ and WS₂ of one or more layers. A change of insulator was 1.31 eV off (root mean square), where 0.5 was allowed and predicting no change gives 1.28. The values were 1.0 eV off, and the worst, one each of TiO₂ and ZnO, 2.5 eV. Three changes of channel on silica were 0.95 eV off, against 0.57. Six conduction edges by internal photoemission were from 0.4 eV too low to 1.4 eV too high. These figures are from before hydrogen was tethered to the anions in the melt. The channel's gap, which the barrier for electrons subtracts, is unchecked, as are the density, the permittivity and the bonds.", "properties": {}}, "caveats": ["A stack has a gap if r²SCAN gives it over 0.3 eV at its one k-point. The others are averaged in, and the mean is unsound if they are the majority.", "By our own rule, a cell is partly crystallised if its cations' strongest Bragg peak is over half a perfect crystal's. Glassy ones have 0.15 to 0.4 of it, and some lie between.", "The hybrid's gaps of these glasses can miss those of real films by about 2 eV either way. Silica's is 9.9 eV against a measured 8.9 (Afanas'ev and Stesmans, 2000).", "The quick quench leaves defects in some films, such as molecules of water, or silicon with under four anions."], "caution": "Some of these results are doubtful; see the notes after them.", "this_stack": {"electron_barrier_ev": 1.675, "hole_barrier_ev": 4.281, "r2scan_gap_at_one_k_point_ev": 1.775}, "mean_of_all_stacks": {"electron_barrier_ev": 1.491, "hole_barrier_ev": 4.467, "percent_with_a_gap": 100.0}, "stacks_in_the_mean": "12 of 16", "partly_crystallised": false, "strongest_bragg_peak_of_the_cations": 0.208, "closest_pair_across_without_hydrogen": {"atoms": "Se–O", "angstrom": 3.06}, "hydrogens_on_no_anion": 0, "oxygens_with_two_or_more_hydrogens": 0, "silicons_with_under_four_anions": 0, "quench_ps": 14.1, "structure_from_learned_potential": {"lattice_angstrom": [[11.46, 0.0, 0.0], [-5.73, 9.924, 0.0], [0.0, 0.0, 27.673]], "sites_fractional": [["Mo", 0.1807, 0.6679, 0.0524], ["Se", 0.8478, 0.3349, 0.9932], ["Se", 0.845, 0.3326, 0.1118], ["Mo", 0.3476, 0.0022, 0.0518], ["Se", 0.0139, 0.6684, 0.993], ["Se", 0.0148, 0.6677, 0.1129], ["Mo", 0.1814, 0.1667, 0.0537], ["Se", 0.8477, 0.8339, 0.9936], ["Se", 0.847, 0.8338, 0.1132], ["Mo", 0.3477, 0.5007, 0.0528], ["Se", 0.0155, 0.1661, 0.9949], ["Se", 0.0134, 0.1671, 0.1134], ["Mo", 0.5147, 0.8339, 0.0517], ["Se", 0.1803, 0.4998, 0.993], ["Se", 0.181, 0.5017, 0.1126], ["Mo", 0.5144, 0.3339, 0.0527], ["Se", 0.1794, 0.0008, 0.9929], ["Se", 0.1818, 0.0002, 0.113], ["Mo", 0.6806, 0.6675, 0.0531], ["Se", 0.3471, 0.3331, 0.9932], ["Se", 0.3485, 0.3345, 0.1123], ["Mo", 0.8468, 0.9998, 0.0535], ["Se", 0.5143, 0.6661, 0.9926], ["Se", 0.5134, 0.668, 0.1125], ["Mo", 0.6794, 0.1665, 0.0521], ["Se", 0.3469, 0.8342, 0.9922], ["Se", 0.3492, 0.8365, 0.1102], ["Mo", 0.8475, 0.5017, 0.053], ["Se", 0.514, 0.1684, 0.992], ["Se", 0.5138, 0.1671, 0.1123], ["Mo", 0.0141, 0.8344, 0.0533], ["Se", 0.6807, 0.5009, 0.9933], ["Se", 0.6805, 0.5008, 0.1128], ["Mo", 0.0141, 0.3337, 0.0534], ["Se", 0.6819, 0.001, 0.9924], ["Se", 0.6789, 0.0004, 0.1122], ["O", 0.498, 0.8715, 0.374], ["Ti", 0.5765, 0.3855, 0.6145], ["O", 0.5422, 0.2422, 0.6537], ["O", 0.3524, 0.1353, 0.486], ["Si", 0.1558, 0.9673, 0.7339], ["O", 0.7479, 0.5844, 0.4293], ["Ti", 0.1568, 0.2776, 0.4782], ["O", 0.572, 0.5692, 0.7986], ["O", 0.7461, 0.1854, 0.2256], ["O", 0.491, 0.709, 0.6799], ["O", 0.0668, 0.4747, 0.5661], ["O", 0.1342, 0.6911, 0.4694], ["O", 0.8136, 0.6007, 0.8833], ["Si", 0.3585, 0.3418, 0.2695], ["Ti", 0.8838, 0.0212, 0.4565], ["Si", 0.4735, 0.9394, 0.7991], ["O", 0.8275, 0.8886, 0.6098], ["O", 0.0124, 0.9024, 0.7066], ["Si", 0.0371, 0.4885, 0.7993], ["O", 0.7873, 0.2666, 0.4047], ["O", 0.7374, 0.4066, 0.2515], ["O", 0.7348, 0.4789, 0.3419], ["Si", 0.4613, 0.4304, 0.7716], ["O", 0.9986, 0.5311, 0.655], ["O", 0.7251, 0.9969, 0.4305], ["O", 0.8715, 0.325, 0.4979], ["O", 0.9099, 0.5036, 0.8188], ["O", 0.5145, 0.3917, 0.2831], ["O", 0.8504, 0.7313, 0.3492], ["Si", 0.7596, 0.8237, 0.5574], ["Si", 0.8486, 0.6175, 0.5755], ["Si", 0.1958, 0.0252, 0.4759], ["Si", 0.187, 0.7835, 0.8123], ["Si", 0.7397, 0.9491, 0.8276], ["Si", 0.01, 0.4198, 0.6218], ["O", 0.2949, 0.3759, 0.3158], ["O", 0.5958, 0.2307, 0.3209], ["O", 0.0495, 0.2611, 0.5308], ["O", 0.113, 0.1825, 0.8473], ["Si", 0.4926, 0.2095, 0.8119], ["O", 0.8582, 0.9416, 0.3164], ["Si", 0.0957, 0.62, 0.4173], ["O", 0.8794, 0.6804, 0.6308], ["O", 0.5195, 0.3259, 0.7721], ["O", 0.7376, 0.4594, 0.5855], ["O", 0.5033, 0.4713, 0.396], ["O", 0.602, 0.2664, 0.8552], ["O", 0.7838, 0.6968, 0.5472], ["Si", 0.9878, 0.2118, 0.844], ["O", 0.3338, 0.8032, 0.3007], ["O", 0.5611, 0.5307, 0.6375], ["O", 0.2242, 0.3649, 0.4201], ["O", 0.0271, 0.977, 0.2452], ["Ti", 0.1482, 0.6532, 0.5322], ["O", 0.2734, 0.1813, 0.2581], ["O", 0.5592, 0.3716, 0.4741], ["O", 0.0392, 0.3639, 0.8253], ["Si", 0.2052, 0.9192, 0.575], ["O", 0.7666, 0.9028, 0.8803], ["Si", 0.8192, 0.8481, 0.364], ["O", 0.3598, 0.4273, 0.2225], ["Si", 0.3489, 0.8331, 0.3579], ["O", 0.4507, 0.8401, 0.7539], ["O", 0.2828, 0.0375, 0.6968], ["O", 0.1018, 0.0967, 0.4736], ["Si", 0.3516, 0.8745, 0.2491], ["Ti", 0.7295, 0.2038, 0.3429], ["Si", 0.9037, 0.639, 0.8346], ["O", 0.3172, 0.1873, 0.3801], ["Si", 0.8314, 0.3363, 0.2483], ["O", 0.9191, 0.1962, 0.897], ["O", 0.7732, 0.9732, 0.2338], ["O", 0.9659, 0.4252, 0.2163], ["O", 0.2978, 0.6222, 0.5234], ["Si", 0.1122, 0.5311, 0.6929], ["O", 0.4684, 0.3021, 0.5643], ["O", 0.2639, 0.953, 0.2468], ["O", 0.2501, 0.6708, 0.6985], ["O", 0.5997, 0.7746, 0.556], ["O", 0.7253, 0.8361, 0.7898], ["Ti", 0.4152, 0.0623, 0.6557], ["O", 0.2272, 0.7901, 0.5745], ["O", 0.0586, 0.7589, 0.8456], ["O", 0.2733, 0.7507, 0.2106], ["O", 0.8316, 0.9345, 0.5137], ["O", 0.4393, 0.4751, 0.7188], ["Si", 0.4111, 0.7855, 0.6984], ["O", 0.5153, 0.9571, 0.2361], ["O", 0.3446, 0.1619, 0.8367], ["Si", 0.596, 0.8573, 0.4117], ["O", 0.786, 0.7578, 0.2428], ["O", 0.1537, 0.9263, 0.5211], ["O", 0.9133, 0.9319, 0.4093], ["Si", 0.2456, 0.0263, 0.3735], ["O", 0.4426, 0.9175, 0.6672], ["O", 0.4957, 0.0864, 0.7833], ["O", 0.0942, 0.9206, 0.6104], ["O", 0.5442, 0.5868, 0.4819], ["O", 0.0324, 0.4635, 0.742], ["O", 0.1705, 0.6342, 0.8072], ["Ti", 0.334, 0.3537, 0.3778], ["O", 0.0422, 0.46, 0.4264], ["O", 0.9713, 0.6191, 0.3894], ["Ti", 0.9426, 0.8517, 0.6447], ["O", 0.6886, 0.051, 0.3095], ["Si", 0.9124, 0.3168, 0.4409], ["Si", 0.8649, 0.9151, 0.2592], ["O", 0.6029, 0.9579, 0.8287], ["O", 0.1725, 0.8516, 0.7629], ["Si", 0.9551, 0.3209, 0.5439], ["Si", 0.6423, 0.3804, 0.2992], ["O", 0.1709, 0.9533, 0.4238], ["Si", 0.6773, 0.0358, 0.2509], ["O", 0.1503, 0.986, 0.3257], ["O", 0.9747, 0.6297, 0.5471], ["Si", 0.5447, 0.6018, 0.6853], ["Si", 0.177, 0.0217, 0.2683], ["O", 0.1632, 0.0837, 0.7696], ["Si", 0.8253, 0.5997, 0.3787], ["O", 0.3478, 0.039, 0.5953], ["O", 0.8878, 0.2791, 0.5985], ["Si", 0.5911, 0.5086, 0.4457], ["O", 0.6885, 0.6788, 0.7155], ["Si", 0.4292, 0.2867, 0.5081], ["O", 0.8375, 0.6828, 0.7916], ["Si", 0.2316, 0.192, 0.8126], ["O", 0.8666, 0.0956, 0.8122], ["O", 0.3384, 0.8743, 0.8332], ["O", 0.3184, 0.3359, 0.5053], ["O", 0.1209, 0.416, 0.6585], ["O", 0.3134, 0.3498, 0.7961], ["Si", 0.7079, 0.6933, 0.774], ["O", 0.9678, 0.2101, 0.4424], ["O", 0.8665, 0.321, 0.3046], ["Ti", 0.4725, 0.6813, 0.5095], ["O", 0.35, 0.9734, 0.3654], ["O", 0.6631, 0.7821, 0.3818], ["O", 0.5031, 0.7883, 0.4581], ["O", 0.2293, 0.7003, 0.3838], ["H", 0.0283, 0.5156, 0.2268], ["H", 0.318, 0.7, 0.2043], ["H", 0.8229, 0.7036, 0.2539], ["H", 0.2805, 0.3845, 0.2026], ["H", 0.9565, 0.2737, 0.9178], ["H", 0.6937, 0.3324, 0.8475], ["H", 0.7969, 0.9715, 0.9049], ["H", 0.7742, 0.6554, 0.8912]]}, "structure_after_r2scan": {"lattice_angstrom": [[11.46, 0.0, 0.0], [-5.73, 9.924, 0.0], [0.0, 0.0, 27.673]], "sites_fractional": [["Mo", 0.2536, 0.6531, 0.0522], ["Se", 0.9212, 0.3225, 0.9944], ["Se", 0.9198, 0.3186, 0.1123], ["Mo", 0.4212, 0.987, 0.0521], ["Se", 0.087, 0.6535, 0.9923], ["Se", 0.0873, 0.6536, 0.1125], ["Mo", 0.2544, 0.1531, 0.0527], ["Se", 0.9209, 0.8202, 0.9926], ["Se", 0.9212, 0.8199, 0.1126], ["Mo", 0.4216, 0.4866, 0.0525], ["Se", 0.0882, 0.1532, 0.9925], ["Se", 0.0882, 0.1531, 0.1132], ["Mo", 0.5883, 0.8186, 0.0518], ["Se", 0.254, 0.4859, 0.9925], ["Se", 0.2544, 0.487, 0.1123], ["Mo", 0.5878, 0.3196, 0.0528], ["Se", 0.2543, 0.9869, 0.9922], ["Se", 0.2549, 0.9866, 0.1127], ["Mo", 0.7539, 0.6528, 0.0527], ["Se", 0.4213, 0.3196, 0.9925], ["Se", 0.4213, 0.3199, 0.1127], ["Mo", 0.9218, 0.9873, 0.0528], ["Se", 0.588, 0.6519, 0.9919], ["Se", 0.5876, 0.6531, 0.1127], ["Mo", 0.7526, 0.1523, 0.0525], ["Se", 0.4208, 0.8195, 0.9919], ["Se", 0.4233, 0.8201, 0.1112], ["Mo", 0.9206, 0.4882, 0.0531], ["Se", 0.5874, 0.1536, 0.9921], ["Se", 0.5868, 0.1525, 0.1128], ["Mo", 0.0881, 0.8203, 0.0525], ["Se", 0.7538, 0.4861, 0.9928], ["Se", 0.7538, 0.4867, 0.1133], ["Mo", 0.0881, 0.3191, 0.0528], ["Se", 0.7549, 0.9867, 0.9928], ["Se", 0.7534, 0.9858, 0.1123], ["O", 0.4774, 0.8705, 0.3735], ["Ti", 0.557, 0.3886, 0.6139], ["O", 0.5222, 0.2462, 0.6534], ["O", 0.3312, 0.1346, 0.4869], ["Si", 0.1357, 0.9688, 0.7336], ["O", 0.7302, 0.5854, 0.4309], ["Ti", 0.1388, 0.2822, 0.4776], ["O", 0.5545, 0.5749, 0.7951], ["O", 0.7358, 0.1929, 0.2286], ["O", 0.4705, 0.7128, 0.6789], ["O", 0.0549, 0.4778, 0.5683], ["O", 0.1177, 0.6989, 0.47], ["O", 0.7919, 0.617, 0.8814], ["Si", 0.3409, 0.3458, 0.2697], ["Ti", 0.8632, 0.024, 0.4561], ["Si", 0.4562, 0.9446, 0.7988], ["O", 0.8109, 0.8892, 0.6092], ["O", 0.9907, 0.9007, 0.7072], ["Si", 0.0137, 0.4928, 0.8018], ["O", 0.7706, 0.2767, 0.4077], ["O", 0.721, 0.4112, 0.2535], ["O", 0.714, 0.4787, 0.344], ["Si", 0.4446, 0.4347, 0.7689], ["O", 0.982, 0.5353, 0.6562], ["O", 0.7062, 0.0015, 0.4289], ["O", 0.8557, 0.33, 0.5008], ["O", 0.8881, 0.5127, 0.8196], ["O", 0.4941, 0.3895, 0.2854], ["O", 0.834, 0.7324, 0.3511], ["Si", 0.7421, 0.8237, 0.557], ["Si", 0.8292, 0.6167, 0.5762], ["Si", 0.1741, 0.0265, 0.4764], ["Si", 0.1684, 0.7887, 0.8126], ["Si", 0.7214, 0.9512, 0.8252], ["Si", 0.9958, 0.4244, 0.6239], ["O", 0.2766, 0.3811, 0.3159], ["O", 0.5803, 0.2317, 0.3219], ["O", 0.0333, 0.2636, 0.5317], ["O", 0.0976, 0.1909, 0.8452], ["Si", 0.4759, 0.2157, 0.8106], ["O", 0.8405, 0.9412, 0.3168], ["Si", 0.0788, 0.6233, 0.4185], ["O", 0.852, 0.674, 0.6321], ["O", 0.5026, 0.3303, 0.77], ["O", 0.717, 0.4576, 0.5839], ["O", 0.4843, 0.4743, 0.3967], ["O", 0.5852, 0.2738, 0.8538], ["O", 0.7679, 0.6977, 0.5467], ["Si", 0.9677, 0.2125, 0.8446], ["O", 0.3125, 0.804, 0.3], ["O", 0.543, 0.5375, 0.6342], ["O", 0.2025, 0.3654, 0.419], ["O", 0.0084, 0.9767, 0.2459], ["Ti", 0.1324, 0.6552, 0.5321], ["O", 0.2505, 0.1858, 0.2591], ["O", 0.5393, 0.3707, 0.4741], ["O", 0.0093, 0.3654, 0.8283], ["Si", 0.1851, 0.9186, 0.5749], ["O", 0.7463, 0.892, 0.8752], ["Si", 0.8019, 0.8493, 0.3644], ["O", 0.3529, 0.4333, 0.2223], ["Si", 0.3285, 0.8331, 0.3572], ["O", 0.4339, 0.8461, 0.7533], ["O", 0.261, 0.0402, 0.6956], ["O", 0.0831, 0.1011, 0.4736], ["Si", 0.3382, 0.885, 0.2496], ["Ti", 0.7149, 0.2091, 0.3456], ["Si", 0.8842, 0.6507, 0.8338], ["O", 0.3001, 0.1895, 0.3813], ["Si", 0.8179, 0.344, 0.2509], ["O", 0.9024, 0.1826, 0.8981], ["O", 0.7562, 0.9778, 0.2359], ["O", 0.9519, 0.433, 0.2194], ["O", 0.2782, 0.6201, 0.5218], ["Si", 0.0932, 0.535, 0.6955], ["O", 0.4469, 0.3034, 0.5644], ["O", 0.2503, 0.9626, 0.2496], ["O", 0.2311, 0.6749, 0.6998], ["O", 0.5816, 0.7742, 0.5563], ["O", 0.7034, 0.8424, 0.7846], ["Ti", 0.3942, 0.066, 0.6551], ["O", 0.2181, 0.7965, 0.5719], ["O", 0.0398, 0.769, 0.8445], ["O", 0.2654, 0.7725, 0.2075], ["O", 0.8115, 0.934, 0.5129], ["O", 0.423, 0.4774, 0.7156], ["Si", 0.3919, 0.7902, 0.6983], ["O", 0.503, 0.9687, 0.2399], ["O", 0.3281, 0.1688, 0.835], ["Si", 0.5778, 0.8596, 0.4109], ["O", 0.7651, 0.7605, 0.242], ["O", 0.1284, 0.9284, 0.5221], ["O", 0.8956, 0.9361, 0.4095], ["Si", 0.2264, 0.0282, 0.3742], ["O", 0.4204, 0.9204, 0.6662], ["O", 0.4781, 0.0912, 0.7826], ["O", 0.0714, 0.9057, 0.612], ["O", 0.5281, 0.5883, 0.4828], ["O", 0.0122, 0.4681, 0.7443], ["O", 0.149, 0.6375, 0.8096], ["Ti", 0.3153, 0.3556, 0.3774], ["O", 0.0281, 0.4649, 0.4305], ["O", 0.9523, 0.6171, 0.3906], ["Ti", 0.9199, 0.8469, 0.6458], ["O", 0.6781, 0.0577, 0.3125], ["Si", 0.895, 0.3224, 0.4435], ["Si", 0.8467, 0.9165, 0.2593], ["O", 0.5861, 0.9631, 0.8281], ["O", 0.1562, 0.8548, 0.7621], ["Si", 0.9408, 0.3244, 0.546], ["Si", 0.624, 0.3813, 0.3007], ["O", 0.151, 0.9549, 0.4244], ["Si", 0.6646, 0.0434, 0.2537], ["O", 0.13, 0.9902, 0.3269], ["O", 0.9598, 0.6314, 0.55], ["Si", 0.5262, 0.6065, 0.6828], ["Si", 0.1584, 0.0263, 0.2694], ["O", 0.1443, 0.0863, 0.7687], ["Si", 0.8069, 0.5999, 0.3801], ["O", 0.3246, 0.0437, 0.595], ["O", 0.8737, 0.284, 0.6006], ["Si", 0.5724, 0.5087, 0.446], ["O", 0.6711, 0.6835, 0.7122], ["Si", 0.409, 0.2869, 0.5081], ["O", 0.8212, 0.6932, 0.789], ["Si", 0.2147, 0.1978, 0.8109], ["O", 0.8494, 0.098, 0.811], ["O", 0.3208, 0.8791, 0.8327], ["O", 0.3006, 0.3388, 0.5039], ["O", 0.1037, 0.4196, 0.6616], ["O", 0.2962, 0.3546, 0.7929], ["Si", 0.6901, 0.7, 0.7709], ["O", 0.9474, 0.2132, 0.4435], ["O", 0.8502, 0.3286, 0.3078], ["Ti", 0.4553, 0.6825, 0.5093], ["O", 0.3289, 0.9728, 0.3658], ["O", 0.6457, 0.7838, 0.3822], ["O", 0.488, 0.7907, 0.4582], ["O", 0.2106, 0.7003, 0.384], ["H", 0.0112, 0.5269, 0.2262], ["H", 0.3149, 0.7309, 0.1956], ["H", 0.8087, 0.7077, 0.2437], ["H", 0.273, 0.4125, 0.2043], ["H", 0.9223, 0.2563, 0.9198], ["H", 0.6773, 0.3403, 0.8469], ["H", 0.7687, 0.9483, 0.9036], ["H", 0.7595, 0.6774, 0.8899]]}, "definitions": "The barrier for holes is the channel's valence edge less the insulator's, and that for electrons is the insulator's conduction edge less the channel's. By our own rule, the glass's valence edge passes over one filled level for every 20 anions, which in oxides usually puts it 0.2 to 0.7 eV under the highest, and with nitrogen can put it further. Its conduction edge passes over up to as many empty levels that are spread over fewer than ten atoms.", "notes_on_the_results": {"caveats": ["The barriers rest on the dipoles of the film's faces, which the potential and the assumed amount of hydrogen set, and the standard errors leave that out. The potential feels no long-range field, and nothing keeps a film unpolarised. So a stack's barriers are for the film's middle, between faces whose own can differ by up to 1 eV in the stacks that count. An insulator that is grown on a sheet may meet it quite differently, and its screening of the sheet's gap isn't included."]}, "run_times": ["r²SCAN and HSE06 on the channel in our DFT code, 2 runs (3 to 12 atoms): 10 to 58 s each on 16 vCPUs (AMD EPYC).", "melt, quench and vibrations of the glass with PET-MAD, 6 runs (120 atoms): 1,881 to 2,859 s each on 4 vCPUs (AMD EPYC).", "r²SCAN relaxation of the glass in our DFT code, 6 runs (120 atoms): 203 to 392 s each on 16 vCPUs (AMD EPYC).", "levels of the glass in our DFT code, once with HSE06 and twice with dielectric-dependent PBE0, 6 runs (120 atoms): 291 to 526 s each on 16 vCPUs (AMD EPYC, Intel Xeon).", "melt and quench of the film with PET-MAD, 16 runs (147 atoms): 1,664 to 4,268 s each on 4 vCPUs (AMD EPYC).", "relaxation of the sheet on the film with PET-MAD and D3, 16 runs (183 atoms): 338 to 1,310 s each on 4 vCPUs (AMD EPYC).", "r²SCAN+rVV10 relaxation of the stack in our DFT code, 16 runs (183 atoms): 90 to 190 s each on 16 vCPUs (AMD EPYC, Intel Xeon)."]}